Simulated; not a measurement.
{"formula": "ZnTiN2", "space_group": "Pna2_1", "property": "electronic permittivity and Born charges", "method": {"name": "HSE06 perturbation theory, with the ions held, on the structure from r²SCAN", "program": "dft", "known_error": "In our tests of HSE06 on 19 crystals without moments, the electronic permittivity was typically 2% from the measured one, and at worst 35% too low."}, "notes": ["The indices and the reflectance, at normal incidence, hold well below the gap and above the vibrations, and the polarisability is by Clausius and Mossotti's relation. A single permittivity is a mean over directions, and the single index and the reflectance follow from the mean electronic permittivity. The principal indices are listed lowest first, and the birefringence is their spread.", "Tensors have x along a and y in the plane of a and b, and a Born tensor is that of the atom at its site's listed position, with a row for each direction of the field. An element's sites are numbered in the structure's order.", "The structure's stability wasn't tested in HSE06.", "The remaining notes are on the crystal's structure and ground state.", "The gap in r²SCAN is typically 20 to 30% too narrow, by our tests."], "caution": "The crystal's structure or ground state is in some doubt; see the notes after the results.", "values": {"electronic_permittivity": 6.6, "refractive_index": 2.57, "principal_refractive_indices": [2.53, 2.564, 2.61], "birefringence": 0.08, "reflectance_below_the_gap": 0.193, "electronic_polarisability_Å3_per_formula_unit": 7.44, "electronic_permittivity_tensor": [[6.57, 0, 0], [0, 6.4, 0], [0, 0, 6.81]], "born_charges_e": [{"site": "Zn", "mean": 2.12, "tensor": [[1.96, 0.2, 0], [-0.05, 2.2, -0.13], [0.12, 0.11, 2.19]]}, {"site": "Ti", "mean": 4.19, "tensor": [[4.31, -0.43, 0.06], [0.36, 3.85, 0.46], [-0.32, -0.43, 4.42]]}, {"site": "N1", "mean": -3.13, "tensor": [[-2.06, -0.44, -0.28], [-0.72, -3.04, -0.7], [-0.44, -0.77, -4.27]]}, {"site": "N2", "mean": -3.18, "tensor": [[-4.21, 0.89, 0.18], [0.97, -3.0, 0.35], [0.12, 0.34, -2.33]]}]}, "structure": {"cell": {"a": 5.653, "b": 6.525, "c": 5.189}, "sites": [["Zn", "4a", 0.0867, 0.124, 0], ["Ti", "4a", 0.0835, 0.6258, 0.0008], ["N", "4a", 0.0709, 0.6147, 0.6301], ["N", "4a", 0.0896, 0.1349, 0.6058]], "relaxed_in": "r²SCAN", "starting_structure": "a calculated one from the Materials Project"}, "ground_state": {"method": "r²SCAN", "program": "dft", "energy_above_hull_meV_per_atom": 0, "magnetic_order": "none"}, "notes_on_the_results": {"notes": ["The remaining notes are on the crystal's structure and ground state.", "Only estimates put some other structures of this formula higher, so one may still be lower. They rest partly on a stored DFT result in the DFT code's r²SCAN, and partly on a structure that a learned potential relaxed, and DFT didn't."]}, "run_times": {"this_property": ["HSE06 single point (16 atoms, 3×3×3 k-mesh): 15 s on 16 vCPUs (AMD EPYC).", "HSE06 DFPT permittivity and Born charges with their ground state (16 atoms, 3×3×3 k-mesh, further k-points of its own for the field's response): 68 s on 16 vCPUs (AMD EPYC).", "Together these used 22 vCPU-minutes."]}}